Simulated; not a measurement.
{"formula": "Cs2PdRh2S4", "space_group": "Fmmm", "property": "a calculation that gave no result", "of": {"calculation": "magnetocrystalline anisotropy", "settings": {"functional": "r2SCAN", "self-consistent": false}}, "method": {"name": "magnetocrystalline anisotropy, for the crystal as relaxed in r²SCAN+rVV10", "program": "dft"}, "notes": ["The remaining notes are on the crystal's structure and ground state.", "r²SCAN+rVV10 can choose the wrong magnetic order, or give one to a crystal that really has none."], "caution": "The crystal's structure or ground state is in some doubt; see the notes after the results.", "structure": {"cell": {"a": 6.044, "b": 10.585, "c": 14.293}, "sites": [["Cs", "8i", 0, 0, 0.3379], ["Pd", "4a", 0, 0, 0], ["Rh", "8e", 0.25, 0.25, 0], ["S", "16m", 0, 0.1674, 0.1085]], "relaxed_in": "r²SCAN+rVV10", "starting_structure": "a calculated one from the Open Quantum Materials Database"}, "ground_state": {"method": "r²SCAN+rVV10", "program": "dft", "energy_above_hull_meV_per_atom": 28, "magnetic_order": "antiferromagnetic", "kind_of_order_is_decided_in_this_method": false}, "notes_on_the_results": {"notes": ["The anisotropy is not settled, since the spins' response to spin–orbit coupling could not be solved in second variation. Self-consistent runs, which don't need that response, weren't made.", "The remaining notes are on the crystal's structure and ground state.", "The magnetic order is undecided, since the lowest states are too close to rank with confidence.", "Calculated moments can open a gap as narrow as this crystal's in one that is really a metal, as r²SCAN's do in TaSe₂, though a real gap may also be wider.", "The ground state leaves out spin–orbit coupling, which is strong on Rh, and can change or remove the moments, and with them the order and any gap."]}, "run_times": {"this_calculation": ["r²SCAN single point with force-theorem magnetic anisotropy, stopped by an error (18 atoms, 30 k-points, spin-polarised): 48 s on 16 vCPUs (Intel Xeon).", "r²SCAN single point (18 atoms, 30 k-points, spin-polarised): 1.8 min on 4 vCPUs (Intel Xeon).", "pymatgen, Ewald sums of magnetic dipoles: 1 s on 4 vCPUs (AMD EPYC).", "Together these used 20 vCPU-minutes."]}}